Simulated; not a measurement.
{"formula": "Ni(VO)2(PO4)2", "space_group": "P2_1/c", "property": "surface energy and band edges", "of": {"face": "(0 1 0)", "terminations": ["O, with V at 0.47 Å beneath it as cut", "P, with NiO4 at 0.90 Å beneath it as cut"]}, "method": {"name": "r²SCAN+U (U = 2.4 eV on Ni and 1 eV on V) on a slab, with HSE06 for the band edges that are marked so", "program": "dft", "known_error": "Magnets with a gap are untested, and on ten faces of other crystals ionisation energies were on average 0.8 eV too low in r²SCAN and 0.4 eV off in HSE06, and up to 1.7 and 1.1 too low. No slab in those tests had a U."}, "notes": ["The slab was started in the crystal's magnetic order, and no other was tried at the face.", "The moments are sizes, for each element's outermost atoms, however deep those lie. Each is within a sphere whose radius is about 0.4 of its atom's shortest bond, so a change in that bond at the face changes the value by that alone.", "The slab's two sides differ, so its energy and stress are their means, and any pair of numbers is in the order of the terminations.", "The slab is bare and stoichiometric. A learned potential (PET-OMat) chose its cut and starting positions, from which r²SCAN+U relaxed it, with its middle held. A reconstruction may have been missed.", "The remaining notes are on the crystal's structure and ground state.", "In our tests on oxides, the gap in r²SCAN with a U missed measured ones by 0.5 eV on average, and was about as often too wide as too narrow.", "r²SCAN+U can choose the wrong magnetic order, or give one to a crystal that really has none."], "caution": "Some of these results are doubtful; see the notes after them.", "structure": {"cell": {"a": 7.278, "b": 7.261, "c": 7.362, "beta": 120.01}, "sites": [["Ni", "2a", 0, 0, 0], ["V", "4e", 0.2596, 0.2226, 0.4589], ["P", "4e", 0.252, 0.6244, 0.2502], ["O", "4e", 0.0552, 0.7478, 0.6469], ["O", "4e", 0.2247, 0.0018, 0.9056], ["O", "4e", 0.231, 0.1576, 0.2307], ["O", "4e", 0.2651, 0.5081, 0.0861], ["O", "4e", 0.4429, 0.7493, 0.8626]], "relaxed_in": "r²SCAN+U (U = 2.4 eV on Ni and 1 eV on V)", "starting_structure": "a calculated one from the Materials Project", "slab": {"atoms": 180, "thickness_A": 21.8, "surface_cell": {"a": 7.36, "b": 12.6, "gamma": 90.4}}}, "values": {"mean_surface_energy_J_per_m2": 1.33, "ionisation_energy_eV": [7.95, 6.5], "electron_affinity_eV": [6.24, 4.78], "ionisation_energy_hse06_eV": [9.02, 7.63], "electron_affinity_hse06_eV": [5.7, 4.31], "mean_tensile_surface_stress_averaged_over_directions_N_per_m": 0.8, "outer_atoms_move_out_from_slab_middle_A": [{"O": -0.67}, {"P": -0.18}], "moment_within_spheres_of_topmost_atoms_μB": [{"V": 0.0, "Ni": 1.65}, {"V": 0.77, "Ni": 1.62}], "their_moment_within_spheres_in_the_crystal_μB": [{"V": 0.75, "Ni": 1.7}, {"V": 0.75, "Ni": 1.7}]}, "ground_state": {"method": "r²SCAN+U", "program": "dft", "energy_above_hull_meV_per_atom": 0, "magnetic_order": "antiferromagnetic"}, "notes_on_the_results": {"notes": ["Relaxing moves O atoms by up to 2.3 Å, so the values are of a face that has rearranged, and may no longer end as it was cut.", "In HSE06 the crystal and the slab may have their open shells in different states, so its band edges are less sure.", "The cut breaks 4.3 Ni–O (2.03 to 2.04 Å), 4.3 P–O (1.52 to 1.55 Å) and 4.3 V–O (1.91 to 2.03 Å) bonds per nm², for the two new faces together.", "In the slab's middle, the orbitals that have a U started from the crystal's own filling. Near its faces they went on from a thinner slab's, which had started from that too. The free atoms were slightly shaken. Some or all of the outer V ions ended in another filling than the crystal's. The outer ions' other fillings weren't searched, and one may lie lower.", "Another cut of this face gives 1.38 J/m²."]}, "run_times": {"this_property": ["The learned potential PET-OMat, first guess at the structure, which DFT may not use (60 atoms): 15 s on 4 vCPUs (AMD EPYC).", "The learned potential PET-OMat, screening and relaxations of candidate slabs, 8 runs: from 8 s (at most 96 atoms) to 26 min (at most 200 atoms, 9 faces) on 16 vCPUs (AMD EPYC), summing to 51 min.", "r²SCAN+U relaxation in a fixed cell, 10 runs (spin-polarised): from 91 s (60 atoms, 24 k-points, 6 steps) to 15 min (180 atoms, 6 k-points, cell with vacuum, 9 steps) on 16 vCPUs (AMD EPYC), summing to 84 min.", "r²SCAN+U single point, 11 runs (spin-polarised): from 27 s (60 atoms, 24 k-points) to 7.5 min (180 atoms, 6 k-points, cell with vacuum) on 16 vCPUs (AMD EPYC), summing to 32 min.", "r²SCAN+U single point, 4 runs (spin-polarised, cell with vacuum): from 50 s (120 atoms, 2 k-points) to 3.5 min (180 atoms, 6 k-points) on 16 vCPUs (AMD EPYC), summing to 6.0 min.", "r²SCAN+U single point with band energies, 3 runs (180 atoms, 6 k-points, bands at 17 k-points, spin-polarised, cell with vacuum): 12 to 14 min each on 16 vCPUs (AMD EPYC), summing to 40 min.", "HSE06 single point with band energies (60 atoms, 12 k-points, bands at 2 k-points, spin-polarised): 96 s on 32 vCPUs (AMD EPYC).", "r²SCAN+U single point with band energies (60 atoms, 12 k-points, bands at 1 k-point, spin-polarised): 23 s on 16 vCPUs (AMD EPYC).", "HSE06 single point, with its SCF unconverged, 3 runs (120 atoms, 2 k-points, spin-polarised, cell with vacuum): 17 to 21 min each on 32 vCPUs (AMD EPYC), summing to 57 min.", "HSE06 single point, 3 runs (120 atoms, 2 k-points, spin-polarised, cell with vacuum): 1.7 h each on 32 vCPUs (AMD EPYC), summing to 5.1 h.", "Together these used 251 vCPU-hours.", "These runs were for 4 cuts of its faces together."]}}